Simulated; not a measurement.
{"formula": "Ti2ZnO", "space_group": "Cmcm", "property": "Bader charges", "method": {"name": "r²SCAN, with Bader's analysis of the density", "program": "our DFT code", "known_error": "In our tests on over 100 crystals, our DFT code's and VASP's mean charges of an element differed by 0.01 e in the median, and by about 0.3 e at most, in perchlorates, where our DFT code's match a calculation with all the electrons."}, "notes": ["Sites are numbered by element in the order of the structure's list, and are given only where an element's atoms differ by 0.05 e or more.", "A Bader charge is not an oxidation state: in a salt it's usually smaller, and in an alloy it also counts how the atoms share the space.", "Our own script averages the atoms' charges, and gives any maximum of the density on a bond between two like atoms of a non-metal or metalloid to those atoms.", "Electrons between the atoms, as in an electride, count as an atom's unless the density has a maximum there."], "caution": "The crystal's structure or ground state is in some doubt; see the notes after the results.", "structure": {"cell": {"a": 2.912, "b": 16.799, "c": 4.092}, "sites": [["Ti", "4c", 0, 0.1093, 0.25], ["Ti", "4c", 0, 0.2999, 0.25], ["Zn", "4c", 0, 0.46, 0.25], ["O", "4c", 0, 0.7036, 0.25]], "relaxed_in": "r²SCAN", "starting_structure": "a calculated one, made by putting other elements into a structure from the Materials Project or the Crystallography Open Database and relaxing it with the learned potential PET-OMat"}, "values": {"mean_charges_e": {"Ti": 1.16, "Zn": -0.83, "O": -1.49}, "charges_of_unlike_sites_e": {"Ti1": 1.2, "Ti2": 1.11}, "mean_basin_volumes_Å3": {"Ti": 11.3, "Zn": 17.4, "O": 10.1}}, "ground_state": {"method": "r²SCAN", "program": "our DFT code", "energy_above_hull_meV_per_atom": 97, "magnetic_order": "antiferromagnetic", "kind_of_order_is_decided_in_this_method": false}, "notes_on_the_results": {"notes": ["The remaining notes are on the crystal's structure and ground state.", "The magnetic order is undecided, since the lowest states are too close to rank with confidence. DFT often gives a metal weak moments that the real one lacks, so this one's may not be real."]}, "run_times": {"this_property": ["Our DFT code, r²SCAN single point with Bader charges (16 atoms, 480 k-points, spin-polarised): 59 s on 16 vCPUs (AMD EPYC)."]}}